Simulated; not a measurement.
{"formula": "Ag2NiF4", "space_group": "Pbam", "property": "Bader charges", "method": {"name": "r²SCAN+U (U = 2.4 eV on Ni), with Bader's analysis of the density", "program": "our DFT code", "known_error": "In our tests on over 100 crystals, our DFT code's and VASP's mean charges of an element differed by 0.01 e in the median, and by about 0.3 e at most, in perchlorates, where our DFT code's match a calculation with all the electrons."}, "notes": ["A Bader charge is not an oxidation state: in a salt it's usually smaller, and in an alloy it also counts how the atoms share the space.", "Our own script averages the atoms' charges, and gives any maximum of the density on a bond between two like atoms of a non-metal or metalloid to those atoms.", "The remaining notes are on the crystal's structure and ground state.", "In our tests on five chlorides and bromides, the gap in r²SCAN with a U was up to 1.5 eV too narrow. We have tested no fluoride, whose gap may be several eV too narrow.", "r²SCAN+U can choose the wrong magnetic order, or give one to a crystal that really has none."], "caution": "The crystal's structure or ground state is in some doubt; see the notes after the results.", "values": {"mean_charges_e": {"Ag": 0.76, "Ni": 1.48, "F": -0.75}, "mean_basin_volumes_Å3": {"Ag": 17.5, "Ni": 8.7, "F": 11.6}}, "structure": {"cell": {"a": 6.213, "b": 9.48, "c": 3.064}, "sites": [["Ag", "4g", 0.0433, 0.3444, 0], ["Ni", "2b", 0, 0, 0.5], ["F", "4g", 0.1891, 0.0647, 0], ["F", "4h", 0.1548, 0.8177, 0.5]], "relaxed_in": "r²SCAN+U (U = 2.4 eV on Ni)", "starting_structure": "a calculated one from the Alexandria database"}, "ground_state": {"method": "r²SCAN+U", "program": "our DFT code", "energy_above_hull_meV_per_atom": 1, "magnetic_order": "antiferromagnetic", "kind_of_order_is_decided_in_this_method": false}, "notes_on_the_results": {"notes": ["The remaining notes are on the crystal's structure and ground state.", "The magnetic order is undecided, since the lowest states are too close to rank with confidence."]}, "run_times": {"this_property": ["Our DFT code, r²SCAN+U single point with Bader charges (14 atoms, 216 k-points, spin-polarised): 36 s on 16 vCPUs (AMD EPYC)."]}}